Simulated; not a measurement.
{"property": "adsorption energy", "adsorbate": "NMe3", "adsorbate_name": "trimethylamine", "adsorbate_formula": "C3H9N", "surface": "bare CoSi₂(111), ending in a Si–Co–Si trilayer", "series": ["Adsorption of ammonia and the methylamines on bare CoSi₂(111), ending in a Si–Co–Si trilayer, changing the number of methyl groups", "Adsorption of NMe3 on bare silicides and aluminides, changing the compound"], "definition": "The energy of the slab with one adsorbate, less those of the relaxed clean slab and the free adsorbate, so that a negative one means binding. It has no zero-point, thermal or spin–orbit term.", "method": "Plane-wave PAW DFT, with a dipole correction and Gaussian smearing of 0.2 eV, extrapolated to none. r²SCAN+rVV10 relaxed the slabs at a cutoff of 570 eV with a shifted 3×3 mesh. rev-vdW-DF2 and vdW-DF2 each relaxed the lowest structure and its references again, with no search of its own (so a looser form may be lower in it) and with the slab scaled to its own lattice, at 510 eV (570 for vdW-DF2). The free adsorbate is in a box, at Γ with 0.01 eV of smearing, relaxed from a conformer that the learned potential OrbMol chose. The DFT code's cutoffs are the middle of a smooth edge, and its single points have its search for lower electronic states. The slab's runs have no spin.", "slab": "The slab was cut from the bulk crystal, with 3 Si–Co–Si trilayers. The lowest is held at the bulk's places. Its cell has 54 Si and 27 Co, and one adsorbate on one side, which is 0.91 per nm².", "search": "The learned potential PET-MAD with D3 and another learned potential proposed poses from 240 starts and 48 further moves. DFT took a few steps in 5 trials, and went on to relax 2. The search was for the whole molecule, and didn't look for its reactions, whose products may lie much lower. Starts were put in contact, so a barrier may lie between the gas and a structure here.", "known_errors": "This sort of face wasn't checked against measurements. On others r²SCAN+rVV10 mostly bound small adsorbates too strongly, with mean errors of 23% for atoms, radicals and CO on bare metals, 31% for other molecules there and 41% on bare conducting compounds. Against the RPA on its own structures, on Cu, Ru, Mo and TiN, r²SCAN+rVV10 bound molecules more strongly by 0.42 eV on average (44%, in 38 cases), and atoms and radicals by 0.45 eV (12%, in 17). rev-vdW-DF2 did so by 21% and 13%. In 70 random cases, two searches that were at least as thorough as this one differed by over 0.05 eV in five (by up to 1.2 eV, or about 50%), and in a sixth only one of them found a minimum with the molecule whole. So a lower structure is missed in a few per cent or more. In 25 cases, 1.3 to 2 times the area moved the energy by 0.02 eV on average (1%), and 0.19 at most. On ten metallic faces two more held layers moved CO's and O's energies by 0.06 eV on average (2%), and by 0.13 at most.", "adsorption_energy_eV": {"r²SCAN+rVV10": -1.45, "rev-vdW-DF2": -1.25, "vdW-DF2": -0.79}, "agreement": "The 3 functionals agree on the sign. They span 0.66 eV, or 46% of r²SCAN+rVV10's value.", "log10_of_the_desorption_rate_per_s": {"about": "Only an estimate, which takes the binding energy for the barrier. Its prefactor of 1e16 per second is assumed, and could be off by two or three powers of ten. Each 0.1 eV of error in the energy is about another, and r²SCAN+rVV10 mostly binds too strongly, so the true rate is probably higher, and may lie outside the range. A reaction may come first.", "150 °C": {"r²SCAN+rVV10": -1, "range_over_the_functionals": [-1, 7]}, "300 °C": {"r²SCAN+rVV10": 3, "range_over_the_functionals": [3, 9]}}, "in_r²SCAN+rVV10": {"geometry": {"about": "A bond here is a distance within 0.4 Å of the sum of two covalent radii, or 0.3 Å with H.", "binding": "Its N is bonded to 1 Si of the surface.", "bonds_to_the_surface": {"adsorbate N (which had bonds to 3 C) to surface Si": {"ang": [2.04], "bond_index_ICOBI": [0.49]}}, "height_of_its_lowest_N_over_the_outermost_Si_ang": 2.11, "its_most_changed_bonds_free_and_adsorbed_ang": {"C–N": [[1.449, 1.484], [1.449, 1.484], [1.45, 1.484]], "C–H": [[1.106, 1.09], [1.106, 1.093], [1.106, 1.093], [1.091, 1.088]]}, "angles_free_and_adsorbed_deg": {"at its bonded N": [[110.8, 110.8, 110.8], [108.5, 108.5, 108.5]]}, "largest_move_in_the_slab_but_for_H_ang": {"Co": 0.06}, "shortest_distance_to_its_periodic_images_ang": 7.36}, "parts_of_the_energy_eV": {"straining_the_slab": 0.07, "straining_the_adsorbate": 0.1, "joining_the_two_in_those_shapes": -1.62}, "rVV10's_term_within_the_whole_eV": -0.41, "bader_charges_e": {"net_on_the_adsorbate's_atoms": -0.02, "at_its_closest_bonds_before_and_after": {"adsorbate N (which had bonds to 3 C)": [-1.03, -1.24], "surface Si": [0.41, 0.8]}}, "dipole_of_the_free_adsorbate_debye": 0.49, "work_function_clean_and_covered_eV": [5.33, 3.97], "other_relaxed_structures": [{"binding": "Its N is bonded to 1 Co of the surface.", "closest_bonds": ["adsorbate N (which had bonds to 3 C) to surface Co, 2.16 Å"], "energy_from_the_same_zero_eV": -0.84}], "structure": {"about": "In Å, from the slab's nearest atom, with z along the outward normal.", "cell_ang": [[11.259, 0.0, 0.0], [-5.629, 9.75, 0.0], [0.0, 0.0, 29.0]], "adsorbate": ["C 0.98 -0.98 2.55", "N 0.00 0.00 2.04", "C -1.34 -0.36 2.55", "C 0.36 1.34 2.55", "H 1.05 -0.88 3.64", "H 0.65 -1.99 2.29", "H 1.96 -0.79 2.10", "H -2.05 0.43 2.29", "H -1.28 -0.47 3.64", "H -1.67 -1.30 2.10", "H 1.40 1.56 2.29", "H 0.24 1.35 3.64", "H -0.29 2.09 2.10"], "nearest_atoms_of_the_slab": ["Si 0.00 0.00 0.00", "Si -1.87 -3.26 -0.08", "Si 3.75 0.01 -0.08", "Si -1.88 3.25 -0.08", "Si 1.89 3.26 -0.10", "Si 1.88 -3.26 -0.10", "Si -3.76 0.01 -0.10", "Co 0.00 -2.17 -0.76", "Co 1.88 1.08 -0.76", "Co -1.87 1.08 -0.77", "Si -1.88 -1.09 -1.48", "Si 1.89 -1.09 -1.48", "Si 0.00 2.17 -1.48", "Co -3.75 -2.17 -0.70", "Co 0.00 4.33 -0.70", "Co 3.76 -2.17 -0.70"]}}, "as_the_other_functionals_relaxed_it": {"rev-vdW-DF2": {"lattice_longer_by_percent": 0.8, "bond_from_its_N_to_Si_ang": 2.08}, "vdW-DF2": {"lattice_longer_by_percent": 3.1, "binding": "Its N is near enough to the surface's Si for a long or partial bond.", "distance_from_its_N_to_Si_ang": 2.29}}, "orbital_levels_from_the_vacuum_eV": {"about": "An empty level within 1.2 eV of the vacuum is left out.", "r²SCAN+rVV10": {"free_adsorbate": {"highest_filled": -5.11}}}, "runs_below": "They are those on the slab with its adsorbate, and any that ran out of memory. The references' had like inputs, and are left out with their warnings. The first steps were stopped after six on purpose, which the DFT code can call a failure.", "run_times": ["relaxations with a learned potential, and not DFT (94 atoms): 25 s on one shared H100.", "search for poses with the learned potential PET-MAD-S 1.6.0 and D3 (94 atoms): 1,035 s on 16 vCPUs (AMD EPYC).", "r²SCAN+rVV10 first steps from several poses in the DFT code, 2 runs (94 atoms): 331 to 1,109 s each on 8 vCPUs (AMD EPYC).", "r²SCAN+rVV10 relaxation (94 atoms): 149 s on 8 vCPUs (AMD EPYC).", "r²SCAN+rVV10 single point, 2 runs (94 atoms): 319 to 1,080 s each on 8 vCPUs (AMD EPYC, Intel Xeon).", "rev-vdW-DF2 relaxation (94 atoms): 470 s on 8 vCPUs (AMD EPYC).", "rev-vdW-DF2 single point (94 atoms): 310 s on 8 vCPUs (Intel Xeon).", "vdW-DF2 relaxation (94 atoms): 456 s on 8 vCPUs (AMD EPYC).", "vdW-DF2 single point (94 atoms): 271 s on 8 vCPUs (Intel Xeon)."]}